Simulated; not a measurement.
{"formula": "YAlC", "space_group": "Cmcm", "property": "phonon spectrum", "method": {"name": "harmonic phonons by finite displacements in r²SCAN+rVV10", "program": "The DFT code for the forces and phonopy 4.13 for the interpolation, with our own scripts for the force constants and sums", "known_error": "In our tests on crystals that r²SCAN makes metals without moments, the entropy at 298 K was typically 2% from the measured one and at worst 13% too low (13 crystals), the highest optical frequency at Γ, without any longitudinal shift, typically 4% and at worst 14% (14), and the zone's boundary wasn't tested."}, "notes": ["The force constants are from frozen waves at 12 distinct wavevectors, on a superlattice that is at least 12 Å across.", "The electrons are smeared by 0.15 eV, which weakens any anomaly that comes from the Fermi surface.", "The sums over the modes are given whether or not the crystal survives to each temperature, and leave out anharmonicity, thermal expansion and the electrons' part.", "The k-points can move a metal's low modes far: in our tests a denser mesh raised one by half in one metal, and made a large imaginary one real in another.", "An instability that the Fermi surface causes between the calculated wavevectors could be missed, as could a weak one to a uniform strain.", "The Debye temperature is that of a Debye spectrum with the same mean frequency, and can lie far from the usual one, which rests on the sound waves.", "The dispersion's lines are in the reciprocal axes of the conventional cell, and run from Γ up to the wave that doubles the primitive cell. A point with * is interpolated, which is least sure for the lowest branches, and can make a real mode imaginary.", "Wavevectors q are in the reciprocal axes of the conventional cell. After ≡ comes the shortest equivalent one."], "caution": "Some of these results are doubtful; see the notes after them.", "structure": {"cell": {"a": 3.401, "b": 11.404, "c": 5.036}, "sites": [["Y", "4c", 0, 0.1723, 0.25], ["Al", "4c", 0, 0.4293, 0.25], ["C", "4c", 0, 0.8277, 0.25]], "relaxed_in": "r²SCAN+rVV10", "starting_structure": "a calculated one from the Materials Cloud three-dimensional crystals database, as copied in the data set Massive Atomic Diversity"}, "values": {"has_imaginary_modes": false, "highest_frequency_cm-1": 648, "optical_frequencies_at_gamma_cm-1": [158, 159, 170, 227, 233, 256, 262, 290, 328, 421, 466, 481, 529, 596, 607], "frequencies_at_zone_boundary_cm-1": {"q = (1, 0, 0) ≡ (0, 1, 0)": [40, 105, 128, 153, 157, 187, 225, 245, 252, 264, 291, 332, 431, 452, 510, 530, 598, 611], "q = (0, 0, 1/2)": [102, 102, 130, 130, 191, 191, 236, 236, 239, 239, 321, 321, 484, 484, 540, 540, 608, 608], "q = (1, 0, 1/2) ≡ (0, 1, 1/2)": [127, 127, 141, 141, 196, 196, 235, 235, 242, 242, 323, 323, 469, 469, 543, 543, 607, 607], "q = (1/2, 1/2, 0)": [128, 162, 166, 172, 208, 215, 219, 232, 258, 326, 335, 350, 438, 457, 461, 470, 634, 640], "q = (1/2, 1/2, 1/2)": [154, 154, 170, 170, 203, 203, 261, 261, 308, 308, 334, 334, 478, 478, 495, 495, 647, 647]}, "dispersion_cm-1": {"(ζ, 0, 0)": {"ζ = 0": [0, 0, 0, 158, 159, 170, 227, 233, 256, 262, 290, 328, 421, 466, 481, 529, 597, 607], "ζ = 1/4*": [110, 111, 158, 165, 169, 193, 220, 248, 256, 307, 316, 337, 427, 447, 474, 491, 625, 629], "ζ = 1/2": [126, 162, 166, 171, 207, 215, 220, 232, 261, 324, 336, 348, 436, 458, 464, 469, 631, 640], "ζ = 3/4*": [96, 109, 155, 163, 181, 198, 235, 247, 269, 297, 303, 332, 431, 448, 486, 494, 624, 639], "ζ = 1": [40, 105, 128, 153, 157, 187, 225, 245, 252, 264, 291, 332, 431, 452, 510, 530, 598, 611]}, "(0, ζ, 0)": {"ζ = 0": [0, 0, 0, 158, 159, 170, 227, 233, 256, 262, 290, 328, 421, 466, 481, 529, 597, 607], "ζ = 1/4*": [18, 37, 45, 157, 162, 169, 229, 232, 257, 261, 294, 328, 422, 464, 487, 530, 596, 607], "ζ = 1/2": [31, 70, 86, 155, 166, 171, 228, 235, 259, 260, 296, 330, 426, 461, 499, 532, 597, 607], "ζ = 3/4*": [38, 95, 117, 154, 161, 182, 226, 241, 255, 263, 293, 332, 429, 455, 508, 531, 598, 609], "ζ = 1": [40, 105, 128, 153, 157, 187, 225, 245, 252, 264, 291, 332, 431, 452, 510, 530, 598, 611]}, "(0, 0, ζ)": {"ζ = 0": [0, 0, 0, 158, 159, 170, 227, 233, 256, 262, 290, 328, 421, 466, 481, 529, 597, 607], "ζ = 1/8*": [24, 37, 61, 155, 167, 168, 229, 233, 254, 258, 295, 328, 430, 468, 490, 531, 598, 608], "ζ = 1/4*": [51, 72, 114, 144, 162, 185, 234, 234, 249, 250, 304, 328, 452, 475, 509, 537, 601, 609], "ζ = 3/8*": [77, 104, 123, 149, 161, 199, 235, 237, 239, 243, 314, 326, 473, 483, 528, 541, 605, 609], "ζ = 1/2": [102, 102, 130, 130, 191, 191, 236, 236, 239, 239, 321, 321, 484, 484, 540, 540, 608, 608]}}, "density_of_states": {"bin_width_cm-1": 40, "percent_of_modes": [0, 1, 4, 11, 13, 9, 12, 7, 9, 0, 1, 12, 7, 2, 0, 8, 3]}, "mean_frequency_cm-1": 322, "mean_frequency_by_element_cm-1": {"Y": 176, "Al": 293, "C": 499}, "debye_temperature_of_the_mean_frequency_K": 619, "widest_gap_cm-1": 71, "branch_groups": [{"branches": 12, "range_cm-1": [0, 350], "kinetic_energy_percent": {"Y": 50, "Al": 44}}, {"branches": 4, "range_cm-1": [421, 544], "kinetic_energy_percent": {"C": 87, "Al": 12}}, {"branches": 2, "range_cm-1": [596, 648], "kinetic_energy_percent": {"C": 90}}], "zero_point_energy_meV_per_atom": 60.0, "vibrational_free_energy_meV_per_atom": {"50 K": 60, "100 K": 59, "200 K": 50, "298 K": 33, "600 K": -57, "1000 K": -232}, "vibrational_entropy_J_per_K_mol_atoms": {"50 K": 0.8, "100 K": 4.4, "200 K": 12.9, "298 K": 20.2, "600 K": 35.6, "1000 K": 47.9}, "isochoric_heat_capacity_J_per_K_mol_atoms": {"50 K": 2.4, "100 K": 8.4, "200 K": 16.3, "298 K": 20.0, "600 K": 23.5, "1000 K": 24.4}, "isochoric_specific_heat_at_298_K_J_per_g_K": 0.469, "mean_on_site_force_constant_N_per_m": {"Y": 180, "Al": 153, "C": 185}, "rms_displacement_along_one_axis_at_298_K_Å": {"Y": 0.064, "Al": 0.074, "C": 0.071}, "rms_displacement_along_one_axis_at_0_K_Å": {"Y": 0.035, "Al": 0.049, "C": 0.056}, "rms_displacement_by_axis_at_298_K_Å": {"Y": {"a": 0.059, "b": 0.07, "c": 0.062}, "Al": {"a": 0.068, "b": 0.067, "c": 0.084}, "C": {"a": 0.062, "b": 0.078, "c": 0.072}}}, "ground_state": {"method": "r²SCAN+rVV10", "program": "dft", "energy_above_hull_meV_per_atom": 4, "magnetic_order": "none"}, "notes_on_the_results": {"notes": ["The zone's boundary is listed only where a wave doubles the cell. The softest mode there has 72% of its kinetic energy on Y and 21% on Al, and moves the atoms mostly along c.", "The displacements are rough, since they rest on long waves that slide layers, chains or molecules past one another."]}, "run_times": {"this_property": ["r²SCAN+rVV10 single point, 57 runs: from 11 s (6 atoms, 1,024 k-points) to 54 s (24 atoms, 256 k-points) on 16 vCPUs, summing to 31 min.", "phonopy, phonon spectrum and thermal properties from given force constants (6 atoms): 2 s on 4 vCPUs (AMD EPYC).", "phonopy, phonon density of states from given force constants (6 atoms): 2 s on 4 vCPUs (AMD EPYC).", "phonopy, phonon dispersion from given force constants (6 atoms): 2 s on 4 vCPUs (AMD EPYC).", "Together these used 8.3 vCPU-hours."]}}